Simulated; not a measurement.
{"formula": "SnSO4", "space_group": "P-1", "property": "refractive index and optical absorption", "method": {"name": "r²SCAN+rVV10 by independent particles, moved to HSE06's gap, without excitons, local fields, phonons or spin–orbit coupling", "program": "dft", "known_error": "In our tests on 54 crystals with direct gaps over 1.2 eV, it missed the refractive index measured below the gap by 3% on average, while Abbe numbers were about a quarter too high, and absorption near the edge was often only half the measured."}, "notes": ["Local fields would lower the index and the absorption most for light polarised perpendicular to its layers. In our tests on four layered semiconductors, that index less the one within the layers was 0.2 to 0.6 too high, so a large birefringence may be half the real one, and a small one many times too small or of the wrong sign.", "Coordinates of k are in the reciprocal axes of the conventional cell.", "The remaining notes are on the crystal's structure and ground state.", "A crystal with this formula and space group has been made, but this one began from another, predicted structure, and needn't have the same arrangement of atoms.", "The gap in r²SCAN+rVV10 is typically 20 to 30% too narrow, by our tests."], "structure": {"cell": {"a": 4.742, "b": 5.231, "c": 6.97, "alpha": 89.58, "beta": 83.99, "gamma": 86.05}, "sites": [["Sn", "2i", 0.2412, 0.33, 0.2451], ["S", "2i", 0.2562, 0.1203, 0.7408], ["O", "2i", 0.2041, 0.303, 0.5832], ["O", "2i", 0.1168, 0.2315, 0.9213], ["O", "2i", 0.152, 0.8651, 0.6995], ["O", "2i", 0.4318, 0.9258, 0.2492]], "relaxed_in": "r²SCAN+rVV10", "starting_structure": "a calculated one from the Alexandria database"}, "values": {"refractive_index_at_long_wavelengths": 1.85, "electronic_permittivity": 3.44, "refractive_index_at_589_nm": 1.89, "refractive_index_at_589_nm_by_polarisation": {"at 39° from b": 1.86, "at 51° from c": 1.9, "at 39° from c": 1.92}, "birefringence_at_long_wavelengths": 0.053, "birefringence_at_589_nm": 0.061, "abbe_number": 32, "onset_of_direct_absorption_at_1_per_μm_eV": 5.29, "onset_above_band_gap_eV": 0.4, "onset_of_direct_absorption_at_10_per_μm_eV": 5.52, "direct_absorption_at_589_nm_per_μm": 0, "efficiency_of_an_ideal_solar_cell_0.5_μm_thick_by_direct_absorption_percent": 0.0}, "ground_state": {"method": "r²SCAN+rVV10", "program": "dft", "energy_above_hull_meV_per_atom": 63, "magnetic_order": "none"}, "notes_on_the_results": {"notes": ["Every transition is moved up by 0.76 eV, which makes the least direct gap 5.26 eV, as in HSE06. The band gap in HSE06 is 4.90 eV, and without phonons nothing is absorbed between the two.", "The transition across r²SCAN+rVV10's least direct gap, at a point near k = (0.03, 0.48, 0.34), is allowed: its Kane energy 2|p|²/m is 1.10 eV, as a mean over polarisations.", "Some polarisation reaches 1 per μm at 5.26 eV, and at 5.54 eV all of them do, a spread of 0.28 eV. The first polarisation lies at 33° from c and the last at 47° from b, 88° apart.", "Up to 12 eV, the mean ε₂, smoothed by 0.1 eV, has peaks of 4.4 at 7.2 eV, 3.5 at 8.9 eV and 3.2 at 11.2 eV.", "The onsets share the error of HSE06's gap. In our tests on crystals other than halides to which it gave 4 to 6 eV, HSE06 missed 14 measured band gaps by 0.4 eV on average, nearly always too narrow, and 28 edges of absorption by as much, either way.", "The remaining notes are on the crystal's structure and ground state.", "Another structure of this formula, a measured one (COD 2106908) in space group Pnma, lies 9 meV per atom below the crystal."]}, "run_times": {"this_property": ["HSE06 single point with band energies (12 atoms, 32 k-points, bands at 3 k-points): 15 s on 16 vCPUs (AMD EPYC).", "r²SCAN+rVV10 single point with independent-particle optics (12 atoms, 96 k-points, 24-point k-mesh for the optics, 81 bands, k·p interpolation between the k-points): 37 s on 4 vCPUs (AMD EPYC).", "r²SCAN+rVV10 single point with independent-particle optics (12 atoms, 96 k-points, 1 k-point for the optics, 22 empty bands): 26 s on 4 vCPUs (AMD EPYC).", "Together these used 8.2 vCPU-minutes."]}}